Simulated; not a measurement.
{"formula": "RhIrGa2", "space_group": "P4/mmm", "property": "optical response and colour of a metal", "method": {"name": "r²SCAN", "program": "dft", "known_error": "In our tests on 21 metals, its reflectance near 633 nm missed the measured one by 4 percentage points in the median, but by 19 to 28 in copper, TiN and AuAl₂, and in an earlier test by 38 in VN."}, "notes": ["The spectrum is that of independent particles, without local fields or spin–orbit coupling. The free electrons' damping isn't calculated, but taken as 0.1 eV. The transitions between bands are smeared by 0.1 eV, and their lifetimes, which would smooth peaks and dips, are left out.", "A reflectance is a flat surface's at normal incidence, and the colour is that of its mirror reflection in daylight. They and ε are means over polarisations. The film is free-standing and has that mean ε, and the sunlight is AM1.5G. The sphere is far smaller than the wavelength, and a value for a range is a mean over photon energy.", "The lowest plasmon is taken as the first energy at which ε₁ rises through zero with an ε₂ under 2, or under 5 if that zero is sharp. The strongest peak of energy loss can lie far higher. Over 8 eV ε₁ often grazes zero, so the plasmon can be many eV wide, and another zero could have counted. Its energy hasn't been tested against measurement."], "values": {"unscreened_plasma_energy_of_free_electrons_eV": 5.03, "least_unscreened_plasma_energy_over_polarisations_eV": 4.9, "polarisation_of_plasmon_and_onset": "none, as they are those of the mean ε", "lowest_plasmon_eV": 19.79, "interband_onset_eV": null, "reflectance_percent": {"450 nm": 47, "550 nm": 46, "633 nm": 47, "650 nm": 47}, "permittivity_at_633_nm": {"ε1": 3.9, "ε2": 16}, "interband_ε2": {"0.5 eV": 25, "0.75 eV": 23, "1 eV": 23, "1.25 eV": 22, "1.5 eV": 17, "2 eV": 16, "3 eV": 13, "5 eV": 5.7}, "colour_CIELAB": {"L*": 74, "a*": 0, "b*": 0, "C*": 0}, "sunlight_absorbed_by_an_opaque_piece_percent": 47, "daylight_through_a_10_nm_film_percent": 27, "width_of_hyperbolic_range_eV": 0.0, "absorption_of_a_small_sphere_in_water_um2_per_um3": {"400 to 700 nm": 15, "700 to 1350 nm": 6.8}, "mean_interband_ε2_from_800_to_2500_nm": 22}, "structure": {"cell": {"a": 3.013, "c": 6.031}, "sites": [["Rh", "1a", 0, 0, 0], ["Ir", "1b", 0, 0, 0.5], ["Ga", "2h", 0.5, 0.5, 0.2462]], "relaxed_in": "r²SCAN", "starting_structure": "a calculated one from the Open Quantum Materials Database"}, "ground_state": {"method": "r²SCAN", "program": "dft", "energy_above_hull_meV_per_atom": 1, "magnetic_order": "none"}, "notes_on_the_results": {"notes": ["The free electrons' plasma energy is 5.03 eV (5.1 across c and 4.9 along c). The mean ε₁ first rises through zero at 1.48 eV, but with an ε₂ of 18 that is too damped to count as a plasmon. The lowest zero that is sharp, or has little loss, is the plasmon at 19.79 eV.", "Up to 8 eV, the mean ε₂ of the transitions between bands has local peaks of 25 at 0.6 eV and 13 at 7.4 eV. It is already over 1 at 0.3 eV, the lowest energy that is looked at, so no onset is given. A clear window, in which it stays under 1 just above the plasmon, is looked for only where the plasmon lies under 5 eV.", "Between 0.5 and 5 eV, a small sphere of it in water absorbs with its most prominent peak at 4.76 eV, where its cross-section for each volume is 58 μm² per μm³ and ε is 0.28 + 6.5i for the polarisation that absorbs most. The sphere's plasmon needs ε₁ near −3.5 and a small ε₂.", "From 3.89 eV to 4.05 eV, ε₁ is negative for one polarisation and positive for another, and that is the widest of several such stretches. But to count as hyperbolic it has to be larger in size than ε₂ in both, and no such range is 0.05 eV wide. Within that stretch it comes nearest at 3.97 eV, where ε is −0.37 + 12i across c and 0.35 + 12i along c."]}, "run_times": {"this_property": ["r²SCAN single point with independent-particle optics (4 atoms, 980 k-points, 245-point k-mesh for the optics, 59 bands, k·p interpolation between the k-points): 37 s on 4 vCPUs (AMD EPYC)."]}}